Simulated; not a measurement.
{"series": "The ions of LaH₃₋ₙ(OH)ₙ, in the gas", "what_changes": "the number of H ligands that OH replaces, n", "about": "These values are gathered from the members' own records, and the series may have further members that aren't given here. A pair of members is compared in the methods that have both. The methods disagree on it if two put it in opposite orders, each by more than any stated margin, and it's otherwise too close to tell if one is within that margin. Signs are counted likewise. A percentage is null where the mean size is within the margin. Agreement between methods doesn't show that they're right.", "quantities": [{"quantity": "the vertical ionisation energy, in eV", "methods_and_checks": ["Single points in PySCF, in a triple-zeta basis with diffuse functions (quadruple zeta for CCSD(T)), on ωB97X-D3(BJ) structures, with a shared spin–orbit shift and, unless the value is vertical, zero-point energy. A member may never have been made. The check that follows covers only the members that are marked as within it. On 24 measured vertical ionisation energies of transition metals' compounds (d⁰ and d¹⁰ halides and oxides, metallocenes and two carbonyls), ωB97M-V is off by a mean of 0.22 eV (2.3%), which passes the limit of 5% that was set beforehand, as do its trends."], "members": [{"member": "LaH3", "ωB97M-V": 9.11, "PBE0-D3(BJ)": 8.78, "r²SCAN-D4": 8.6, "B2GP-PLYP-D3(BJ)": 8.99, "CCSD(T)": 9.01}, {"member": "LaH2(OH)", "ωB97M-V": 8.67, "PBE0-D3(BJ)": 8.36, "r²SCAN-D4": 8.16, "B2GP-PLYP-D3(BJ)": 8.48, "CCSD(T)": 8.59}, {"member": "La(OH)3", "ωB97M-V": 10.34, "PBE0-D3(BJ)": 9.66, "r²SCAN-D4": 9.24, "B2GP-PLYP-D3(BJ)": 10.1, "CCSD(T)": 10.41}], "agreement": {"margin": 0.05, "all methods": {"on_each_member's_sign": {"agree": 3, "disagree": 0}, "on_each_pair's_order": {"agree": 3, "disagree": 0}}, "PBE0-D3(BJ) against ωB97M-V": {"on_each_member's_sign": {"agree": 3, "disagree": 0}, "on_each_pair's_order": {"agree": 3, "disagree": 0}, "mean_difference": -0.44, "mean_absolute_difference_as_percent_of_the_mean_size": 4.7, "mean_absolute_difference_in_changes_between_members_as_percent_of_their_mean_size": 22.2}, "r²SCAN-D4 against ωB97M-V": {"on_each_member's_sign": {"agree": 3, "disagree": 0}, "on_each_pair's_order": {"agree": 3, "disagree": 0}, "mean_difference": -0.707, "mean_absolute_difference_as_percent_of_the_mean_size": 7.5, "mean_absolute_difference_in_changes_between_members_as_percent_of_their_mean_size": 35.3}, "B2GP-PLYP-D3(BJ) against ωB97M-V": {"on_each_member's_sign": {"agree": 3, "disagree": 0}, "on_each_pair's_order": {"agree": 3, "disagree": 0}, "mean_difference": -0.183, "mean_absolute_difference_as_percent_of_the_mean_size": 2.0, "mean_absolute_difference_in_changes_between_members_as_percent_of_their_mean_size": 7.2}, "CCSD(T) against ωB97M-V": {"on_each_member's_sign": {"agree": 3, "disagree": 0}, "on_each_pair's_order": {"agree": 3, "disagree": 0}, "mean_difference": -0.0367, "mean_absolute_difference_as_percent_of_the_mean_size": 0.9, "mean_absolute_difference_in_changes_between_members_as_percent_of_their_mean_size": 10.2}}}, {"quantity": "the adiabatic ionisation energy, in eV", "methods_and_checks": ["Single points in PySCF, in a triple-zeta basis with diffuse functions (quadruple zeta for CCSD(T)), on ωB97X-D3(BJ) structures, with a shared spin–orbit shift and, unless the value is vertical, zero-point energy. A member may never have been made. Each ion has the lowest form that any start reached. Other isomers weren't searched for, and may lie lower. The check that follows covers only the members that are marked as within it. On 23 measured adiabatic ionisation energies of transition metals' compounds (small oxides, carbonyls, Cp compounds and three monofluorides), ωB97M-V is off by a mean of 0.22 eV (2.9%), which passes the limit of 5% that was set beforehand, as do its trends."], "members": [{"member": "LaH3", "note": "LaH3⁺ has 1 new H–H contact at a bonding distance (0.77 Å). So this value isn't comparable with an intact ion's.", "ωB97M-V": 6.59, "PBE0-D3(BJ)": 6.5, "r²SCAN-D4": 6.47, "B2GP-PLYP-D3(BJ)": 6.43, "CCSD(T)": 6.52}, {"member": "LaH2(OH)", "note": "LaH2(OH)⁺ has 1 new H–H contact at a bonding distance (0.77 Å). So this value isn't comparable with an intact ion's.", "ωB97M-V": 6.24, "PBE0-D3(BJ)": 6.11, "r²SCAN-D4": 6.04, "B2GP-PLYP-D3(BJ)": 6.09, "CCSD(T)": 6.18}, {"member": "La(OH)3", "ωB97M-V": 9.18, "PBE0-D3(BJ)": 8.95, "r²SCAN-D4": 8.77, "B2GP-PLYP-D3(BJ)": 9.25, "CCSD(T)": 9.34}], "agreement": {"margin": 0.05, "all methods": {"on_each_member's_sign": {"agree": 3, "disagree": 0}, "on_each_pair's_order": {"agree": 3, "disagree": 0}}, "PBE0-D3(BJ) against ωB97M-V": {"on_each_member's_sign": {"agree": 3, "disagree": 0}, "on_each_pair's_order": {"agree": 3, "disagree": 0}, "mean_difference": -0.15, "mean_absolute_difference_as_percent_of_the_mean_size": 2.0, "mean_absolute_difference_in_changes_between_members_as_percent_of_their_mean_size": 4.8}, "r²SCAN-D4 against ωB97M-V": {"on_each_member's_sign": {"agree": 3, "disagree": 0}, "on_each_pair's_order": {"agree": 3, "disagree": 0}, "mean_difference": -0.243, "mean_absolute_difference_as_percent_of_the_mean_size": 3.3, "mean_absolute_difference_in_changes_between_members_as_percent_of_their_mean_size": 9.9}, "B2GP-PLYP-D3(BJ) against ωB97M-V": {"on_each_member's_sign": {"agree": 3, "disagree": 0}, "on_each_pair's_order": {"agree": 3, "disagree": 0}, "mean_difference": -0.08, "mean_absolute_difference_as_percent_of_the_mean_size": 1.7, "mean_absolute_difference_in_changes_between_members_as_percent_of_their_mean_size": 7.8}, "CCSD(T) against ωB97M-V": {"on_each_member's_sign": {"agree": 3, "disagree": 0}, "on_each_pair's_order": {"agree": 3, "disagree": 0}, "mean_difference": 0.01, "mean_absolute_difference_as_percent_of_the_mean_size": 1.3, "mean_absolute_difference_in_changes_between_members_as_percent_of_their_mean_size": 7.8}}}, {"quantity": "the adiabatic electron affinity, in eV", "methods_and_checks": ["Single points in PySCF, in a triple-zeta basis with diffuse functions (quadruple zeta for CCSD(T)), on ωB97X-D3(BJ) structures, with a shared spin–orbit shift and, unless the value is vertical, zero-point energy. A member may never have been made. Each ion has the lowest form that any start reached. Other isomers weren't searched for, and may lie lower. The check that follows covers only the members that are marked as within it. On 36 measured adiabatic electron affinities of transition metals' compounds (mostly oxides and carbonyls, with only two halides), ωB97M-V is off by a mean of 0.20 eV (9.8%), which passes the limit of 12% that was set beforehand, as do its trends."], "members": [{"member": "LaH3", "ωB97M-V": 0.72, "PBE0-D3(BJ)": 0.86, "r²SCAN-D4": 0.91, "B2GP-PLYP-D3(BJ)": 0.81, "CCSD(T)": 0.85}, {"member": "LaH2(OH)", "ωB97M-V": 0.53, "PBE0-D3(BJ)": 0.68, "r²SCAN-D4": 0.7, "B2GP-PLYP-D3(BJ)": 0.65, "CCSD(T)": 0.69}, {"member": "La(OH)3", "ωB97M-V": 0.17, "PBE0-D3(BJ)": 0.33, "r²SCAN-D4": 0.33, "B2GP-PLYP-D3(BJ)": 0.3, "CCSD(T)": 0.34}], "agreement": {"margin": 0.05, "all methods": {"on_each_member's_sign": {"agree": 3, "disagree": 0}, "on_each_pair's_order": {"agree": 3, "disagree": 0}}, "PBE0-D3(BJ) against ωB97M-V": {"on_each_member's_sign": {"agree": 3, "disagree": 0}, "on_each_pair's_order": {"agree": 3, "disagree": 0}, "mean_difference": 0.15, "mean_absolute_difference_as_percent_of_the_mean_size": 31.7, "mean_absolute_difference_in_changes_between_members_as_percent_of_their_mean_size": 3.6}, "r²SCAN-D4 against ωB97M-V": {"on_each_member's_sign": {"agree": 3, "disagree": 0}, "on_each_pair's_order": {"agree": 3, "disagree": 0}, "mean_difference": 0.173, "mean_absolute_difference_as_percent_of_the_mean_size": 36.6, "mean_absolute_difference_in_changes_between_members_as_percent_of_their_mean_size": 5.5}, "B2GP-PLYP-D3(BJ) against ωB97M-V": {"on_each_member's_sign": {"agree": 3, "disagree": 0}, "on_each_pair's_order": {"agree": 3, "disagree": 0}, "mean_difference": 0.113, "mean_absolute_difference_as_percent_of_the_mean_size": 23.9, "mean_absolute_difference_in_changes_between_members_as_percent_of_their_mean_size": 7.3}, "CCSD(T) against ωB97M-V": {"on_each_member's_sign": {"agree": 3, "disagree": 0}, "on_each_pair's_order": {"agree": 3, "disagree": 0}, "mean_difference": 0.153, "mean_absolute_difference_as_percent_of_the_mean_size": 32.4, "mean_absolute_difference_in_changes_between_members_as_percent_of_their_mean_size": 7.3}}}, {"quantity": "the peak of the total cross section for ionisation by electrons, in Å²", "methods_and_checks": ["The binary-encounter-Bethe (BEB) model, on PySCF's Hartree–Fock orbitals with its threshold moved to DFT's ionisation energy, or on G₀W₀'s levels from ωB97X-D3(BJ). Both have core potentials beyond Ne. On 1 measured peak cross section of a transition metal's compound, BEB on Hartree–Fock's levels is off by 0.30 Å² (2.0%), but that is too few to judge."], "members": [{"member": "LaH3", "BEB on Hartree–Fock's levels": 8.28, "BEB on G₀W₀'s levels": 8.7}, {"member": "LaH2(OH)", "BEB on Hartree–Fock's levels": 8.76, "BEB on G₀W₀'s levels": 9.76}, {"member": "La(OH)3", "BEB on Hartree–Fock's levels": 10.6, "BEB on G₀W₀'s levels": 12.4}], "agreement": {"BEB on G₀W₀'s levels against BEB on Hartree–Fock's levels": {"on_each_member's_sign": {"agree": 3, "disagree": 0}, "on_each_pair's_order": {"agree": 3, "disagree": 0}, "mean_difference": 1.07, "mean_absolute_difference_as_percent_of_the_mean_size": 11.6, "mean_absolute_difference_in_changes_between_members_as_percent_of_their_mean_size": 59.5}}}, {"quantity": "the mean static electronic polarisability, in Å³", "methods_and_checks": ["ωB97M-V without its VV10 term, in PySCF, with all electrons in x2c-TZVPPall and diffuse functions. The polarisability is the electronic part alone, from the dipole in small static fields. The check that follows covers only the members that are marked as within it. On 16 measured polarisabilities (of hydrides, halides, three metallocenes and OsO4), ωB97M-V is off by a mean of 0.31 Å³ (3.6%), which passes the limit of 6% that was set beforehand, as do its trends."], "members": [{"member": "LaH3", "ωB97M-V": 9.23}, {"member": "LaH2(OH)", "ωB97M-V": 9.08}, {"member": "La(OH)3", "ωB97M-V": 8.17}]}]}